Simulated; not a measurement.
{"formula": "LiGaSi2O6", "space_group": "P2_1/c", "property": "refractive index and optical absorption", "method": {"name": "r²SCAN by independent particles, moved to HSE06's gap, without excitons, local fields, phonons or spin–orbit coupling", "program": "dft", "known_error": "In our tests on 54 crystals with direct gaps over 1.2 eV, it missed the refractive index measured below the gap by 3% on average, while Abbe numbers were about a quarter too high, and absorption near the edge was often only half the measured."}, "notes": ["The onsets share the error of HSE06's gap. In our tests on 19 crystals other than halides to which it gave over 6 eV, HSE06 missed the measured gap, mostly an edge of absorption, by 0.65 eV on average, and was usually too narrow.", "The remaining notes are on the crystal's structure and ground state.", "The gap in r²SCAN is typically 20 to 30% too narrow, by our tests."], "structure": {"cell": {"a": 9.166, "b": 8.599, "c": 5.234, "beta": 102.33}, "sites": [["Li", "4e", 0.2487, 0.0069, 0.0161], ["Ga", "4e", 0.2503, 0.6502, 0.0179], ["Si", "4e", 0.0482, 0.1594, 0.2732], ["Si", "4e", 0.4503, 0.1603, 0.6969], ["O", "4e", 0.1095, 0.2323, 0.0283], ["O", "4e", 0.1153, 0.5122, 0.8055], ["O", "4e", 0.1352, 0.668, 0.2963], ["O", "4e", 0.3657, 0.6668, 0.738], ["O", "4e", 0.3767, 0.5045, 0.2338], ["O", "4e", 0.3947, 0.2183, 0.3958]], "relaxed_in": "r²SCAN", "starting_structure": "a measured one from the Crystallography Open Database"}, "values": {"refractive_index_at_long_wavelengths": 1.67, "electronic_permittivity": 2.79, "refractive_index_at_589_nm": 1.68, "birefringence_at_long_wavelengths": 0.009, "birefringence_at_589_nm": 0.009, "abbe_number": 76, "onset_of_direct_absorption_at_1_per_μm_eV": 6.96, "onset_above_band_gap_eV": 0.38, "onset_of_direct_absorption_at_10_per_μm_eV": 7.85, "direct_absorption_at_589_nm_per_μm": 0, "efficiency_of_an_ideal_solar_cell_0.5_μm_thick_by_direct_absorption_percent": 0.0}, "ground_state": {"method": "r²SCAN", "program": "dft", "energy_above_hull_meV_per_atom": 12, "magnetic_order": "none"}, "notes_on_the_results": {"notes": ["Every transition is moved up by 1.15 eV, which makes the least direct gap 6.58 eV, as in HSE06. That is also its band gap.", "The transition across r²SCAN's least direct gap, at Γ, is forbidden or nearly so: its Kane energy 2|p|²/m is under 0.01 eV. The first transition at that point whose mean Kane energy is 1 eV or more lies 0.39 eV higher.", "Direct absorption that is under 1 per μm, but can still matter in a thick piece, begins at the least direct gap of 6.58 eV.", "Some polarisation reaches 1 per μm at 6.72 eV, and at 7.31 eV all of them do, a spread of 0.59 eV. The first polarisation lies nearly perpendicular to the ab plane and the last along b, 90° apart.", "Up to 14 eV, the mean ε₂, smoothed by 0.1 eV, has a peak of 3.6 at 12.4 eV."]}, "run_times": {"this_property": ["HSE06 single point with band energies (40 atoms, 16 k-points, bands at 5 k-points): 19 s on 16 vCPUs (AMD EPYC).", "r²SCAN single point with independent-particle optics (40 atoms, 54 k-points, 218 bands, k·p interpolation between the k-points): 50 s on 16 vCPUs (AMD EPYC).", "r²SCAN single point with independent-particle optics (40 atoms, 54 k-points, 1 k-point for the optics, 66 empty bands): 14 s on 16 vCPUs (AMD EPYC).", "Together these used 22 vCPU-minutes."]}}